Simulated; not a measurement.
{"material": "amorphous SiO₂/largely crystalline HfO₂ with an oxide layer of 75% Nb and 25% Ba", "family": "dipole layers between amorphous silica and largely crystalline hafnia", "design": {"dopant": "Nb", "codopant": "Ba", "share": 25}, "added_cations_1e14_per_cm2": {"Ba": 1.81, "Nb": 5.44}, "method": "Learned potentials made this structure. NEP89 quenched the two films, and PET-MAD relaxed them, and then, with every mass set to 25 u, melted the middle of the stack at 5000 K, held it at 3200 K for 4.5 ps, cooled it to 1400 K in 9 ps and then to 100 K, and relaxed it. r²SCAN at 500 eV (PAW, Γ point, dipole correction) then relaxed it for up to 12 steps, towards 0.12 eV/Å. Atoms tagged 0 stayed where the potentials put them, and those tagged 2 moved as one body. The undoped stacks' and crystalline oxides' values were calculated beforehand in the DFT code, with the same PAW files. A threshold shift is the vacuum step of a blank, which is the same stack with a layer of HfO₂, less this stack's.", "check_against_measurements": "This method missed its check: for six elements, differences between mean shifts were 0.32 V off, where 0.25 was allowed and predicting no change gives 0.44. That supports a large change's direction, and not its size. The other quantities are unchecked. No measured shift was compared for Ba. No measured shift was compared for Nb.", "limits": "There is no silicon channel, gate metal or fixed charge, and the layer was put at the interface by hand. The potentials have no explicit long-range electrostatics. PET-MAD's energies favour large dipoles more than r²SCAN's do, so it probably exaggerates differences between layers. The slab's free faces can set its gap. The melt's height is fixed by an assumed volume for each oxide, which the added thickness mostly repeats.", "note": "This is one small glass. Its step scatters from glass to glass by 0.6 to 1.2 V, depending on the layer, so only the mean of many is a prediction. A state's shares are as the DFT code divides it among the atoms, and another division would give other shares.", "zero_of_the_shifts": "The blank only adds HfO₂ to HfO₂, which should shift nothing, yet its vacuum step lies 0.26 ± 0.05 V from that of the stack with no layer, for an unknown cause. So the zero of these shifts is unsure by about that much, and those from the blank were mostly more negative than the measured ones.", "threshold_shift_of_all_cells_V": {"mean": -0.672, "standard_error": 0.066, "cells": 127, "mean_from_the_stack_with_no_layer": -0.406}, "r2SCAN": {"vacuum_step_hafnia_less_silica_eV": -0.889, "slab_gap_eV": 3.39, "highest_filled_state_shares": {"O": 0.96, "Si": 0.0, "Hf": 0.01, "Nb": 0.02, "Ba": 0.0}, "lowest_empty_state_shares": {"O": 0.32, "Si": 0.0, "Hf": 0.06, "Nb": 0.62, "Ba": 0.0}, "threshold_shift_V": -0.696, "largest_force_left_eV_per_angstrom": 0.105, "dopants": {"Ba": {"effective_coordination_number": 5.87, "oxygen_bond_angstrom": 2.721, "share_of_its_oxygens_on_Si": 0.08, "share_of_its_oxygens_on_Hf": 0.46}, "Nb": {"effective_coordination_number": 4.44, "oxygen_bond_angstrom": 1.916, "share_of_its_oxygens_on_Si": 0.15, "share_of_its_oxygens_on_Hf": 0.58}}, "Si_O_Si_bridges": 46, "oxygens_on_one_Si": 4, "O_O_bonds": 0}, "structure_from_the_learned_potentials": {"cell_angstrom": [10.5, 10.5, 30.0], "elements": "O O Si O O O O Si O O O Si O O O Si O Si Si O O O O O O O Si O Si Si O O O Si O O Si O Si O Si O O O O Si O O Si O Si O O O O Si O O Si O O Si Si O O Si Si O Si Si O O O Hf O Hf O Hf Hf Hf Hf Hf O O O O O Hf O O O O O O O Hf O Hf O Hf O Hf O O Hf O Hf O Hf O O O Hf O O O O Hf O O O O O Hf O Hf Hf O O O Hf O Hf O O O O Hf O Hf O O O O O O Nb O O O Ba O O O O O O O O Nb O O O Nb Ba Nb Nb O Nb", "tags": "0111011001111001111101001101100101010000011001100000110001111011000011011112221212222212111212112221222111221211112221221212112112111111222221211111111111111111111111111", "positions_angstrom": [[8.967, 6.445, 8.35], [0.807, 4.056, 17.222], [1.369, 3.082, 11.889], [5.12, 6.633, 9.982], [9.405, 0.626, 8.236], [10.269, 3.18, 12.165], [9.165, 4.567, 10.364], [9.169, 3.607, 6.481], [5.308, 5.463, 5.522], [4.981, 3.252, 13.06], [10.213, 8.512, 14.51], [7.141, 8.509, 11.46], [3.361, 7.704, 11.538], [7.286, 8.563, 8.114], [1.901, 3.538, 7.763], [0.83, 0.317, 12.097], [6.58, 9.827, 10.64], [2.033, 4.326, 9.142], [9.494, 0.3, 9.779], [2.696, 9.482, 9.772], [4.008, 9.13, 7.603], [3.595, 4.744, 9.341], [6.119, 5.39, 7.955], [0.86, 5.498, 9.023], [4.262, 10.259, 11.619], [8.223, 8.858, 12.605], [3.455, 10.267, 8.598], [7.586, 3.444, 12.079], [3.02, 9.246, 11.331], [6.698, 5.622, 6.403], [3.082, 10.198, 5.441], [0.406, 0.368, 10.539], [2.336, 0.606, 7.774], [9.183, 9.51, 13.745], [7.866, 4.524, 6.056], [1.763, 1.597, 12.384], [9.377, 0.523, 6.609], [7.292, 7.122, 6.047], [1.704, 3.716, 6.16], [3.676, 7.601, 5.307], [1.979, 0.696, 6.18], [1.769, 9.53, 12.286], [5.892, 7.781, 12.233], [3.804, 6.419, 7.487], [4.608, 0.813, 9.121], [3.833, 4.371, 13.274], [5.848, 1.842, 11.09], [8.884, 2.026, 6.157], [8.414, 7.812, 9.024], [9.402, 3.874, 8.066], [4.685, 5.792, 8.678], [0.396, 0.261, 6.032], [1.615, 3.303, 10.305], [2.37, 4.085, 12.638], [2.661, 4.949, 5.597], [9.754, 5.168, 8.971], [0.123, 4.007, 5.799], [8.773, 1.673, 10.469], [6.309, 2.511, 12.487], [3.498, 4.721, 14.814], [7.709, 7.386, 10.435], [7.172, 8.71, 6.48], [8.936, 3.167, 11.207], [4.514, 5.64, 12.518], [8.358, 9.813, 6.111], [4.127, 9.036, 5.986], [3.829, 6.07, 5.904], [2.122, 2.226, 5.604], [4.722, 6.871, 11.531], [5.347, 0.422, 10.59], [5.762, 9.239, 5.814], [9.26, 9.129, 9.662], [7.542, 8.568, 17.429], [7.44, 3.251, 19.305], [6.131, 5.775, 15.919], [3.868, 9.44, 23.158], [0.367, 5.559, 24.638], [2.116, 1.604, 24.261], [3.83, 8.514, 19.447], [7.364, 4.196, 23.168], [5.576, 5.875, 20.561], [2.117, 6.856, 24.266], [9.107, 5.607, 22.686], [7.369, 8.004, 24.693], [9.104, 0.356, 22.675], [0.366, 8.002, 24.689], [3.83, 1.755, 20.735], [0.366, 4.193, 23.163], [7.247, 7.036, 20.775], [2.251, 9.942, 18.904], [10.498, 8.394, 17.226], [5.619, 8.326, 22.877], [3.995, 4.453, 21.034], [2.115, 5.606, 22.683], [0.306, 7.042, 20.83], [0.302, 8.469, 19.292], [7.364, 2.751, 24.691], [7.366, 9.442, 23.158], [9.113, 3.08, 22.874], [9.074, 5.946, 20.629], [9.115, 8.326, 22.874], [0.365, 9.441, 23.16], [7.361, 0.309, 24.632], [0.314, 4.514, 21.03], [9.053, 9.967, 16.911], [0.407, 9.771, 20.95], [9.112, 1.606, 24.26], [5.614, 3.08, 22.877], [2.11, 0.685, 20.541], [5.618, 5.608, 22.684], [9.201, 4.729, 19.053], [5.543, 9.806, 19.075], [0.387, 3.412, 19.223], [5.631, 2.182, 19.018], [3.868, 0.306, 24.631], [2.118, 3.077, 22.872], [0.366, 2.75, 24.684], [9.194, 0.754, 20.549], [5.613, 0.357, 22.673], [3.867, 8.001, 24.688], [7.344, 4.486, 20.973], [2.116, 8.327, 22.874], [8.985, 7.437, 19.191], [5.618, 6.855, 24.271], [7.374, 9.692, 20.889], [3.848, 3.308, 19.317], [5.614, 1.602, 24.261], [2.163, 4.577, 19.295], [3.88, 7.024, 20.859], [0.358, 0.309, 24.631], [5.636, 0.715, 20.517], [5.553, 7.369, 18.985], [2.063, 5.987, 20.648], [0.733, 5.965, 15.394], [0.149, 0.718, 16.727], [9.179, 2.214, 19.067], [7.363, 5.56, 24.648], [9.115, 6.857, 24.27], [3.863, 2.749, 24.69], [3.866, 4.193, 23.165], [2.113, 0.354, 22.678], [5.343, 10.316, 15.633], [3.866, 5.559, 24.64], [2.536, 7.702, 14.175], [3.808, 9.719, 21.034], [9.208, 9.984, 18.984], [1.364, 7.869, 15.462], [0.463, 1.841, 20.726], [6.825, 1.399, 13.527], [2.135, 2.004, 18.756], [8.921, 5.997, 16.766], [5.583, 4.668, 18.925], [2.729, 1.751, 15.961], [7.672, 0.967, 16.971], [8.243, 10.073, 14.946], [7.414, 3.853, 17.341], [2.711, 6.675, 16.746], [3.767, 4.023, 17.313], [7.394, 1.735, 20.787], [6.594, 1.031, 15.44], [10.034, 0.197, 13.044], [2.09, 7.454, 19.169], [2.369, 9.41, 16.219], [2.186, 4.966, 16.304], [4.879, 7.901, 15.119], [5.678, 4.251, 16.761], [1.973, 0.629, 17.034], [5.71, 2.719, 15.666], [7.17, 8.468, 19.286]]}, "structure_after_r2SCAN": {"cell_angstrom": [10.5, 10.5, 30.0], "elements": "O O Si O O O O Si O O O Si O O O Si O Si Si O O O O O O O Si O Si Si O O O Si O O Si O Si O Si O O O O Si O O Si O Si O O O O Si O O Si O O Si Si O O Si Si O Si Si O O O Hf O Hf O Hf Hf Hf Hf Hf O O O O O Hf O O O O O O O Hf O Hf O Hf O Hf O O Hf O Hf O Hf O O O Hf O O O O Hf O O O O O Hf O Hf Hf O O O Hf O Hf O O O O Hf O Hf O O O O O O Nb O O O Ba O O O O O O O O Nb O O O Nb Ba Nb Nb O Nb", "tags": "0111011001111001111101001101100101010000011001100000110001111011000011011112221212222212111212112221222111221211112221221212112112111111222221211111111111111111111111111", "positions_angstrom": [[8.967, 6.445, 8.35], [0.885, 4.052, 17.281], [1.388, 3.085, 11.884], [5.117, 6.63, 9.986], [9.405, 0.626, 8.236], [10.29, 3.201, 12.164], [9.156, 4.565, 10.361], [9.169, 3.607, 6.481], [5.308, 5.463, 5.522], [5.024, 3.261, 13.096], [10.274, 8.467, 14.5], [7.158, 8.523, 11.469], [3.375, 7.706, 11.539], [7.286, 8.563, 8.114], [1.901, 3.538, 7.763], [0.837, 0.314, 12.108], [6.601, 9.848, 10.656], [2.031, 4.324, 9.142], [9.501, 0.297, 9.779], [2.699, 9.476, 9.769], [4.008, 9.13, 7.603], [3.593, 4.743, 9.334], [6.119, 5.39, 7.955], [0.86, 5.498, 9.023], [4.265, 10.264, 11.611], [8.268, 8.838, 12.6], [3.455, 10.267, 8.598], [7.612, 3.419, 12.11], [3.029, 9.246, 11.33], [6.698, 5.622, 6.403], [3.082, 10.198, 5.441], [0.406, 0.363, 10.551], [2.336, 0.606, 7.774], [9.23, 9.469, 13.756], [7.866, 4.524, 6.056], [1.768, 1.6, 12.386], [9.377, 0.523, 6.609], [7.292, 7.122, 6.047], [1.704, 3.716, 6.16], [3.676, 7.601, 5.307], [1.979, 0.696, 6.18], [1.78, 9.53, 12.286], [5.906, 7.795, 12.234], [3.804, 6.419, 7.487], [4.608, 0.813, 9.121], [3.863, 4.37, 13.281], [5.84, 1.853, 11.106], [8.884, 2.026, 6.157], [8.414, 7.812, 9.024], [9.402, 3.874, 8.066], [4.685, 5.792, 8.678], [0.396, 0.261, 6.032], [1.613, 3.291, 10.295], [2.418, 4.084, 12.601], [2.661, 4.949, 5.597], [9.754, 5.168, 8.971], [0.123, 4.007, 5.799], [8.784, 1.674, 10.473], [6.33, 2.488, 12.515], [3.498, 4.695, 14.819], [7.706, 7.397, 10.432], [7.172, 8.71, 6.48], [8.949, 3.166, 11.215], [4.542, 5.652, 12.542], [8.358, 9.813, 6.111], [4.127, 9.036, 5.986], [3.829, 6.07, 5.904], [2.122, 2.226, 5.604], [4.738, 6.877, 11.542], [5.354, 0.434, 10.591], [5.762, 9.239, 5.814], [9.273, 9.124, 9.649], [7.638, 8.516, 17.49], [7.541, 3.222, 19.373], [6.225, 5.678, 15.941], [3.974, 9.448, 23.214], [0.473, 5.566, 24.694], [2.222, 1.611, 24.317], [3.935, 8.487, 19.513], [7.47, 4.204, 23.224], [5.676, 5.852, 20.608], [2.223, 6.863, 24.322], [9.213, 5.614, 22.742], [7.475, 8.012, 24.748], [9.21, 0.363, 22.73], [0.472, 8.009, 24.744], [3.915, 1.751, 20.789], [0.472, 4.2, 23.219], [7.342, 7.027, 20.821], [2.342, 9.916, 18.957], [10.582, 8.345, 17.255], [5.725, 8.333, 22.933], [4.095, 4.449, 21.082], [2.221, 5.613, 22.738], [0.415, 7.031, 20.877], [0.409, 8.443, 19.338], [7.47, 2.759, 24.746], [7.472, 9.45, 23.214], [9.219, 3.087, 22.93], [9.182, 5.927, 20.681], [9.222, 8.333, 22.93], [0.471, 9.449, 23.215], [7.467, 0.317, 24.688], [0.414, 4.508, 21.08], [9.131, 9.926, 16.941], [0.504, 9.756, 20.999], [9.218, 1.613, 24.316], [5.721, 3.087, 22.932], [2.202, 0.667, 20.595], [5.724, 5.616, 22.74], [9.287, 4.698, 19.11], [5.651, 9.778, 19.151], [0.475, 3.385, 19.282], [5.72, 2.155, 19.077], [3.974, 0.314, 24.687], [2.224, 3.084, 22.927], [0.473, 2.757, 24.739], [9.292, 0.724, 20.595], [5.72, 0.364, 22.728], [3.973, 8.008, 24.744], [7.441, 4.481, 21.032], [2.223, 8.334, 22.93], [9.095, 7.413, 19.254], [5.724, 6.863, 24.326], [7.512, 9.682, 20.931], [3.936, 3.286, 19.377], [5.72, 1.61, 24.317], [2.26, 4.552, 19.349], [3.99, 7.018, 20.921], [0.464, 0.316, 24.687], [5.725, 0.703, 20.573], [5.648, 7.335, 19.029], [2.171, 5.971, 20.699], [0.845, 5.949, 15.462], [0.225, 0.674, 16.73], [9.275, 2.179, 19.118], [7.469, 5.567, 24.704], [9.221, 6.864, 24.326], [3.969, 2.756, 24.746], [3.972, 4.2, 23.221], [2.219, 0.361, 22.734], [5.408, 10.232, 15.679], [3.972, 5.566, 24.696], [2.592, 7.711, 14.197], [3.906, 9.716, 21.087], [9.328, 9.964, 19.009], [1.423, 7.844, 15.49], [0.559, 1.83, 20.787], [6.836, 1.354, 13.536], [2.213, 1.972, 18.807], [9.027, 5.898, 16.772], [5.683, 4.635, 18.969], [2.835, 1.696, 16.042], [7.745, 0.908, 16.984], [8.292, 10.001, 14.97], [7.516, 3.781, 17.398], [2.836, 6.661, 16.768], [3.858, 4.0, 17.356], [7.49, 1.716, 20.84], [6.65, 0.95, 15.461], [10.059, 0.188, 13.075], [2.2, 7.422, 19.218], [2.444, 9.363, 16.281], [2.294, 4.938, 16.381], [4.929, 7.812, 15.196], [5.78, 4.175, 16.819], [2.043, 0.583, 17.091], [5.784, 2.641, 15.727], [7.277, 8.434, 19.345]]}, "run_times": ["melt and quench of 2 cells with the learned potential PET-MAD, 64 runs (169 atoms): 2,236 to 5,344 s each on 4 vCPUs (AMD EPYC, Intel Xeon).", "r²SCAN relaxation, 127 runs (169 atoms): 127 to 1,087 s each on 16 vCPUs (AMD EPYC, Intel Xeon).", "HSE06 single point, 4 runs (169 atoms): 777 to 958 s each on 16 vCPUs (Intel Xeon)."]}